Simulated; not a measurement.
{"formula": "KNp3O9", "space_group": "P1", "property": "Bader charges", "method": {"name": "r²SCAN+U (U = 1 eV on Np), with Bader's analysis of the density", "program": "our DFT code", "known_error": "In our tests on over 100 crystals, our DFT code's and VASP's mean charges of an element differed by 0.01 e in the median, and by about 0.3 e at most, in perchlorates, where our DFT code's match a calculation with all the electrons."}, "notes": ["Sites are numbered by element in the order of the structure's list, and are given only where an element's atoms differ by 0.05 e or more.", "A Bader charge is not an oxidation state: in a salt it's usually smaller, and in an alloy it also counts how the atoms share the space.", "Our own script averages the atoms' charges, and gives any maximum of the density on a bond between two like atoms of a non-metal or metalloid to those atoms.", "The values leave out spin–orbit coupling.", "The remaining notes are on the crystal's structure and ground state.", "The ground state's moments on neptunium are the spins alone, without the orbital moments that spin–orbit coupling brings. The real moments on neptunium, and their order, may be quite different, or they may vanish.", "With spin–orbit coupling a gap in r²SCAN+U is usually too narrow, so it needn't be nearer the real one than the gap without.", "r²SCAN+U can choose the wrong magnetic order, or give one to a crystal that really has none.", "With a U, an order of the f orbitals can distort a crystal far more than it really does."], "values": {"mean_charges_e": {"K": 0.91, "Np": 2.86, "O": -1.05}, "charges_of_unlike_sites_e": {"Np1": 2.9, "Np2": 2.9, "Np3": 2.78, "O1": -1.06, "O2": -1.03, "O3": -1.06, "O4": -1.02, "O5": -1.02, "O6": -1.12, "O7": -1.05, "O8": -1.04, "O9": -1.09}, "mean_basin_volumes_Å3": {"K": 22.3, "Np": 14.8, "O": 17.0}}, "structure": {"cell": {"a": 4.153, "b": 7.985, "c": 8.058, "alpha": 60.64, "beta": 89.76, "gamma": 89.62}, "sites": [["K", "1a", 0, 0, 0], ["Np", "1a", 0.4967, 0.0286, 0.371], ["Np", "1a", 0.4971, 0.529, 0.8713], ["Np", "1a", 0.4976, 0.5283, 0.3714], ["O", "1a", 0.4909, 0.2454, 0.4511], ["O", "1a", 0.4953, 0.6214, 0.0486], ["O", "1a", 0.4968, 0.218, 0.0972], ["O", "1a", 0.4969, 0.8327, 0.6377], ["O", "1a", 0.4992, 0.4384, 0.6933], ["O", "1a", 0.5017, 0.82, 0.2737], ["O", "1a", 0.9969, 0.0261, 0.3607], ["O", "1a", 0.9971, 0.525, 0.8733], ["O", "1a", 0.9972, 0.537, 0.3619]], "relaxed_in": "r²SCAN+U (U = 1 eV on Np)", "starting_structure": "a calculated one from the Alexandria database"}, "ground_state": {"method": "r²SCAN+U", "program": "our DFT code", "energy_above_hull_meV_per_atom": 55, "magnetic_order": "antiferromagnetic"}, "notes_on_the_results": {"notes": ["The basins leave out 6% of the cell, where the density is under 0.001 electrons per bohr³.", "The remaining notes are on the crystal's structure and ground state.", "The crystal's structure is within 0.1 Å of space group Pm.", "The crystal's relaxation began in space group P6/mmm with 13 atoms in the primitive cell, and didn't keep that symmetry."]}, "run_times": {"this_property": ["Our DFT code, r²SCAN+U single point with Bader charges (26 atoms, 100 k-points, spin-polarised): 93 s on 16 vCPUs (AMD EPYC)."]}}